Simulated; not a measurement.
{"reaction": "[Pb(C₆H₅N₃)(H₂O)₄]²⁺ ⇌ [Pb(C₆H₄N₃)(H₂O)₄]⁺ + H⁺", "what": "Loss of a proton from Pb(II) with 1 × benzotriazole, at a net charge of +2", "ligand": {"name": "benzotriazole", "as_a_neutral_molecule": "C₆H₅N₃", "SMILES_without_its_movable_protons,_and_with_its_donors_numbered": "c12ccccc1[n-:1][n:2][n:3]2"}, "about": "An equilibrium in water at 25 °C and infinite dilution, of the sort that decides what wet etches, cleans and polishes dissolve and keep in solution. A complex here has one central atom, and is given in its lowest form found, with whatever number of bound waters that has. Ions and ligands are crossed to fill series, so many of these species would really precipitate, polymerise or react further, or form too slowly to be seen, and none of that is considered.", "series": ["Loss of a proton from M(II) with 1 × benzotriazole, at a net charge of +2", "Loss of a proton from Pb(II) with 1 × L, at a net charge of +2", "Loss of a proton from Pb(II) with n × benzotriazole, at a net charge of +2", "Loss of a proton from Pb(II) with 1 × benzotriazole, at a net charge of q"], "method": {"solvent": "There are two models of the water, both inside a continuum. The fuller one gives each solute 12 explicit outer waters, beyond any that are bound to its centre. The other has no outer waters. The continuum has no hydrogen bonds, and hydrates small or highly charged ions too weakly, so without outer waters a reaction that neutralises charge is often too favourable by many powers of ten.", "structures": "The learned potential OrbMol-v2, with a cheap continuum and corrections from DFT, searched the number of bound waters, the donors, the protons' places, the shape and the conformation. The lowest forms were then relaxed in B3LYP-D4 by PySCF, in C-PCM water with SMD's radii, with def2-SVP on H to F, def2-TZVP on heavier atoms (less the main groups' f functions), and diffuse functions on N, chalcogens and halogens. They were ranked by their free energy in ωB97M-V, the main method, less 8 kJ/mol for each bound water, which is our estimate of its gain from outer waters. The lowest was given outer waters, as were any close second and any likely form with one or two more bound waters, which may last only among outer ones. The lowest of those was then taken, by that method and the potential's vibrations, or by DFT's own where those were in doubt. It's used in every method. The model with no outer waters uses the form from which that cluster was begun, which needn't be its own lowest. Except under its clusters, a species is described below as it is with no outer waters.", "outer_waters": "The learned potential searched about 250 arrangements of the outer waters on that form, and B3LYP-D4 relaxed the whole of the likeliest cluster in which the solute keeps its protons and ligands. Its vibrations are from one-sided differences of DFT's forces, less the potential's estimate of their anharmonic error. A solute X has the chemical potential of X(H₂O)₁₂, less that of (H₂O)₁₂ at a twelfth of the liquid's concentration. One minimum so stands for the liquid's many arrangements. Bound waters may come off as it relaxes, which leaves more than 12 outer ones, and those further ones are subtracted at water's own chemical potential. The solute's conformation isn't searched again among the waters, so it may keep an inner hydrogen bond that they would really open. A free ligand, or an ion with only water's ligands, usually has the mean of two or three independent searches. Any CCSD(T) value with outer waters is ωB97M-V's, plus what CCSD(T) changes in the reaction without them, in which each proton is for this counted as H₃O⁺ less H₂O. There is none if a species has another form among the waters.", "free_energies": "All methods share the terms for nuclear motion: a rigid rotor with B3LYP-D4's unscaled harmonic vibrations, from differences of its forces, with Grimme's free-rotor entropy for modes under about 100 cm⁻¹. Small imaginary wavenumbers, which waters' nearly free turns often give, count as real. The terms include the spin's multiplicity and the symmetry number, which for a complex and its clusters is that of its donors on the nearest ideal polyhedron, halved if it's chiral and its ligand isn't. A linear complex has the whole molecule's, if that is larger. Other forms, conformers and orbital degeneracy aren't counted. Solutes are at 1 mol/L, and water is the pure liquid.", "energies": "Final energies are single points by PySCF, in the def2-TZVPD basis with density fitting, in SMD's continuum of water at 25 °C, with SMD18's radii for Br and I and at least 2 Å for each metal. Elements past Kr have def2's scalar-relativistic core potentials, and there is no other relativity, no spin–orbit coupling and no counterpoise correction. The second continuum is C-PCM, with 1.2 times the van der Waals radii (1.32 Å for H, and at least 2.4 Å for metals) and no surface tensions. The values in a vacuum are on the same structures. There most ions with two or more negative charges don't bind their last electrons, which only the basis holds in.", "water": "With outer waters, a water molecule's chemical potential is the step from (H₂O)₁₂ to (H₂O)₁₃, by the means of about 16 searches of each. Without them, it's that of one molecule in the continuum, at 55.34 mol/L.", "protons": "With outer waters, the proton's chemical potential is calculated, as the step from (H₂O)₁₂ to H⁺(H₂O)₁₂. Without them it isn't calculated: its hydration free energy is −1112.5 kJ/mol, which Tissandier and colleagues derived from measurements (as given by Kelly, Cramer and Truhlar, J. Phys. Chem. B 111, 408).", "properties": "Charges, spins and Wiberg's bond orders are of ωB97M-V's orbitals in SMD, in intrinsic atomic orbitals that are built on the free atoms' Hartree–Fock orbitals. The frontier levels are that calculation's too, where the lowest empty one is often a diffuse state, and the dipole is about the centre of mass.", "tests": "Of 464 species that were searched again with twice the starts, 13 came out over 14 kJ/mol lower with outer waters, which is 2.5 powers of ten in a constant, and 13 as much higher. The largest fall was 25 kJ/mol. Of 925 searches of outer waters on ions that had several, 1 ended over 25 kJ/mol above their middle one, or the lower of two. Such a stray is left out, but wouldn't be noticed in a complex with a ligand, which nearly always has only one. In 189 reactions with no outer waters, ωB97M-V/def2-QZVPPD was 2.9 kJ/mol from the main method on average (4.2% of their free energies' mean size). In 189 reactions with no outer waters, ωB97M-V by Psi4 was 0.9 kJ/mol from the main method on average (1.3% of their free energies' mean size).", "runs": "The runs below include those on rival forms, whose warnings needn't apply to the forms that are used."}, "doubts": ["Some of these results are doubtful; see the notes after them."], "results": [{"model": "with 12 outer waters", "equation": "[Pb(C₆H₅N₃)(H₂O)₄]²⁺ ⇌ [Pb(C₆H₄N₃)(H₂O)₄]⁺ + H⁺", "known_error": "Against 183 pKa values of complexes and oxoacids that were measured, or follow from measured constants, ωB97M-V's values with 12 outer waters were 1.6 powers of ten off on average (26% of their mean size), with a mean error of −0.3. The other methods' average misses were: PBE0-D3(BJ) 2.2, r²SCAN-D4 2.6, CCSD(T) 2.1 (on 81). Between like-charged cases that differ only in the ion or the ligand, the 1548 changes were off by 55% of their measured mean size, and 90% of the 1221 of a power of ten or more had the right sign. Within one oxidation state, the 563 changes were off by 80% of their measured mean size, and 85% of the 362 of a power of ten or more had the right sign. The check of ωB97M-V, whose marks were 2 powers of ten, 50% and 85%, was missed. For the 27 with this case's charges, the mean error was −0.4, with a standard deviation of 1.6. For the 4 with this ion, the mean error was −1.1. Too few have this ligand to give an error for those.", "scatter": "Independent searches of one solute's outer waters scatter by about 6 kJ/mol, which here is a standard deviation of about 1.4 in the value.", "pKa": {"ωB97M-V": 6.2, "PBE0-D3(BJ)": 4.0, "r²SCAN-D4": 3.9}, "agreement": "The 3 methods agree in sign, and span 2.3, or 37% of ωB97M-V's value. They share the structures and the model of the water, whose errors aren't in that spread."}, {"model": "with no outer waters", "equation": "[Pb(C₆H₅N₃)(H₂O)₄]²⁺ + H₂O ⇌ [Pb(C₆H₄N₃)(H₂O)₅]⁺ + H⁺", "known_error": "Against 184 pKa values of complexes and oxoacids that were measured, or follow from measured constants, ωB97M-V's values with no outer waters were 3.7 powers of ten off on average (61% of their mean size), with a mean error of −1.6. The other methods' average misses were: PBE0-D3(BJ) 3.7, r²SCAN-D4 3.6, LC-ωPBE-D3(BJ) 3.8, CCSD(T) 4.3 (on 98). Between like-charged cases that differ only in the ion or the ligand, the 1583 changes were off by 91% of their measured mean size, and 87% of the 1256 of a power of ten or more had the right sign. Within one oxidation state, the 564 changes were off by 118% of their measured mean size, and 85% of the 363 of a power of ten or more had the right sign. The check of ωB97M-V, whose marks were 2 powers of ten, 50% and 85%, was missed. For the 27 with this case's charges, the mean error was −3.1, with a standard deviation of 2.6. For the 4 with this ion, the mean error was −1.7. Too few have this ligand to give an error for those.", "pKa": {"ωB97M-V": 4.5, "PBE0-D3(BJ)": 7.1, "r²SCAN-D4": 4.7, "LC-ωPBE-D3(BJ)": 8.7}, "agreement": "The 4 methods agree in sign, and span 4.2, or 93% of ωB97M-V's value. They share the structures and the model of the water, whose errors aren't in that spread.", "in_another_continuum": {"ωB97M-V in C-PCM": -0.7}}], "free_energy's_parts_kJ_per_mol": {"ωB97M-V energy in a vacuum": 594.2, "ωB97M-V SMD solvation": 554.7, "the protons' cited hydration": -1112.5, "B3LYP-D4 nuclear motion, with spin and symmetry": -11.0, "total with no outer waters": 25.4, "ωB97M-V change to the model with outer waters": 9.7, "total with 12 outer waters": 35.1}, "species": [{"species": "[Pb(C₆H₅N₃)(H₂O)₄]²⁺", "spin": "singlet", "coordination_number": 5, "shape": "irregular, and nearest to square pyramidal", "bonds_to_the_centre": [{"donor": "ring N (like atom 1) of C₆H₅N₃", "B3LYP-D4_lengths_Å": [2.617], "ωB97M-V_bond_orders": [0.28]}, {"donor": "H₂O", "B3LYP-D4_lengths_Å": [2.5, 2.579, 2.637, 2.662], "ωB97M-V_bond_orders": [0.26, 0.23, 0.2, 0.19]}], "ωB97M-V_charges_e": {"Pb": 1.35, "C₆H₅N₃": 0.21, "H₂O, on average": 0.11}, "the_ligands'_movable_protons_are_on": {"ring N (like atom 1)": 1}, "most_positive_proton": {"on": "O", "ωB97M-V_charge_e": 0.43, "B3LYP-D4_bond_length_Å": 0.972}, "ωB97M-V_levels_eV": {"highest filled": -9.303, "lowest empty": 0.207}, "ωB97M-V_dipole_D": 4.57, "ωB97M-V_SMD_solvation_energy_kJ_per_mol": -834.2, "B3LYP-D4_zero_point_energy_kJ_per_mol": 534.0, "symmetry_number": 1, "searched": {"relaxations by the learned potential": 220, "constitutions ranked by DFT": 32, "forms that DFT began to relax": 9}, "other_forms": [{"form": "[Pb(C₆H₅N₃)(H₂O)₅]²⁺", "spin": "singlet", "shape": "octahedral", "donors": {"ring N (like atom 1) of C₆H₅N₃": 1, "H₂O": 5}, "the_ligands'_movable_protons_are_on": {"ring N (like atom 1)": 1}, "free_energy_above_it_with_no_outer_waters_kJ_per_mol": {"ωB97M-V": 11.7, "PBE0-D3(BJ)": 12.5, "r²SCAN-D4": 10.0, "LC-ωPBE-D3(BJ)": 14.1}}, {"form": "[Pb(C₆H₅N₃)(H₂O)₃]²⁺", "spin": "singlet", "shape": "seesaw", "donors": {"ring N (like atom 1) of C₆H₅N₃": 1, "H₂O": 3}, "the_ligands'_movable_protons_are_on": {"ring N (like atom 1)": 1}, "free_energy_above_it_with_no_outer_waters_kJ_per_mol": {"ωB97M-V": 0.7, "PBE0-D3(BJ)": 0.7, "r²SCAN-D4": 2.8, "LC-ωPBE-D3(BJ)": -2.1}}], "B3LYP-D4_harmonic_wavenumbers_cm⁻¹": "65i 9 30 34 64 69 72 76 94 112 112 119 151 153 166 173 207 223 248 275 292 306 368 373 418 431 444 456 474 549 560 580 632 643 674 689 774 794 802 887 914 991 1012 1033 1046 1131 1145 1169 1265 1301 1320 1352 1422 1433 1484 1542 1569 1570 1574 1575 1643 1680 3194 3204 3221 3222 3570 3574 3742 3752 3753 3798 3820 3832 3834", "B3LYP-D4_atoms_Å": "Pb 0.000 0.000 0.000; C -1.474 1.259 3.131; C -2.013 0.065 3.647; C -2.681 0.160 4.857; C -2.821 1.398 5.544; C -2.300 2.582 5.045; C -1.621 2.484 3.819; N -0.988 3.385 3.011; N -0.493 2.791 1.932; N -0.770 1.524 1.983; H -1.905 -0.880 3.114; H -3.118 -0.738 5.301; H -3.359 1.412 6.494; H -2.408 3.534 5.567; O 0.355 2.450 -0.725; O 1.854 -0.416 -1.864; O 2.216 0.599 0.990; O 0.542 -1.767 1.881; H 0.406 -1.399 2.769; H 1.518 -0.255 -2.761; H 2.207 1.481 1.399; H 0.219 2.970 0.096; H -0.059 -2.528 1.833; H 2.463 -0.011 1.705; H 1.275 2.615 -0.989; H -0.866 4.390 3.138; H 2.600 0.198 -1.764", "forms_compared_with_outer_waters": {"about": "Each is from its own search, and as DFT left it. Their free energies are by ωB97M-V and the learned potential's vibrations, and are unsure by about 10 kJ/mol. ", "forms": [{"form": "[Pb(C₆H₅N₃)(H₂O)₄]²⁺", "spin": "singlet", "shape": "square pyramidal", "donors": {"ring N (like atom 1) of C₆H₅N₃": 1, "H₂O": 4}, "the_ligands'_movable_protons_are_on": {"ring N (like atom 1)": 1}, "free_energy_kJ_per_mol": 0}, {"form": "[Pb(C₆H₅N₃)(H₂O)₅]²⁺", "spin": "singlet", "shape": "octahedral", "donors": {"ring N (like atom 1) of C₆H₅N₃": 1, "H₂O": 5}, "the_ligands'_movable_protons_are_on": {"ring N (like atom 1)": 1}, "free_energy_kJ_per_mol": 11}]}, "its_clusters_with_outer_waters": [{"hydrogen_bonds_given_to_the_outer_waters": 7, "hydrogen_bonds_taken_from_them": 3, "ωB97M-V_charge_on_them_e": 0.37, "B3LYP-D4_bonds_to_the_centre_Å": {"ring N (like atom 1) of C₆H₅N₃": [2.649], "H₂O": [2.437, 2.611, 2.628, 2.653]}, "ωB97M-V_chemical_potential_less_that_with_no_outer_waters_kJ_per_mol": -11.6}], "the_first_cluster's_B3LYP-D4_atoms_Å": "Pb 0.000 0.000 0.000; C -1.149 1.635 3.107; C -1.198 0.520 3.965; C -1.359 0.783 5.315; C -1.474 2.112 5.812; C -1.430 3.220 4.977; C -1.260 2.952 3.607; N -1.133 3.737 2.499; N -0.958 2.988 1.417; N -0.971 1.733 1.752; H -1.106 -0.495 3.576; H -1.401 -0.046 6.025; H -1.601 2.261 6.887; H -1.516 4.239 5.357; O 0.237 2.373 -1.063; O 1.949 -0.847 -1.589; O 1.917 0.846 1.245; O 0.590 -1.993 1.609; H 1.239 -1.745 2.286; H 1.779 -0.397 -2.459; H 1.916 1.831 1.418; H -0.037 2.972 -0.340; H 1.075 -2.581 0.974; H 2.001 0.444 2.148; H 1.175 2.577 -1.309; H -1.089 4.778 2.400; H 2.784 -0.440 -1.262; O 1.587 0.713 -3.797; H 0.635 0.964 -3.755; H 2.045 1.447 -3.336; O 1.329 5.472 0.315; H 2.028 6.091 0.053; H 0.988 5.111 -0.520; O 5.008 0.524 3.094; H 5.299 -0.181 2.496; H 4.097 0.266 3.367; O 4.924 2.984 1.850; H 5.161 2.827 0.923; H 4.973 2.091 2.274; O 2.226 3.386 1.939; H 3.214 3.362 1.871; H 1.919 4.133 1.378; O -0.683 6.399 1.982; H -1.366 6.878 1.489; H 0.021 6.196 1.323; O 1.742 -3.347 -0.447; H 1.882 -2.530 -0.981; H 2.624 -3.732 -0.333; O 2.357 0.105 3.791; H 2.135 0.983 4.204; H 1.922 -0.574 4.327; O 2.771 2.579 -2.001; H 3.359 1.992 -1.469; H 3.257 3.407 -2.132; O 3.975 0.648 -0.483; H 4.871 0.468 -0.165; H 3.389 0.701 0.312; O 1.966 2.651 4.581; H 1.104 2.860 4.972; H 1.943 3.037 3.673; O -1.057 1.489 -3.324; H -1.397 2.199 -3.888; H -0.735 1.935 -2.508"}, {"species": "[Pb(C₆H₄N₃)(H₂O)₅]⁺", "spin": "singlet", "coordination_number": 6, "shape": "irregular, and nearest to pentagonal pyramidal", "bonds_to_the_centre": [{"donor": "ring N (like atom 2) of C₆H₄N₃", "B3LYP-D4_lengths_Å": [2.451], "ωB97M-V_bond_orders": [0.39]}, {"donor": "H₂O", "B3LYP-D4_lengths_Å": [2.591, 2.65, 2.686, 2.784, 2.839], "ωB97M-V_bond_orders": [0.22, 0.19, 0.18, 0.15, 0.13]}], "ωB97M-V_charges_e": {"Pb": 1.27, "C₆H₄N₃": -0.59, "H₂O, on average": 0.06}, "most_positive_proton": {"on": "O", "ωB97M-V_charge_e": 0.42, "B3LYP-D4_bond_length_Å": 0.971}, "ωB97M-V_levels_eV": {"highest filled": -8.658, "lowest empty": 0.605}, "ωB97M-V_dipole_D": 5.84, "ωB97M-V_SMD_solvation_energy_kJ_per_mol": -310.3, "B3LYP-D4_zero_point_energy_kJ_per_mol": 566.2, "symmetry_number": 5, "searched": {"relaxations by the learned potential": 220, "constitutions ranked by DFT": 32, "forms that DFT began to relax": 9}, "other_forms": [{"form": "[Pb(C₆H₄N₃)(H₂O)₄]⁺", "spin": "singlet", "shape": "square pyramidal", "donors": {"ring N (like atom 2) of C₆H₄N₃": 1, "H₂O": 4}, "free_energy_above_it_with_no_outer_waters_kJ_per_mol": {"ωB97M-V": -9.6, "PBE0-D3(BJ)": -12.6, "r²SCAN-D4": -8.1, "LC-ωPBE-D3(BJ)": -14.8}}, {"form": "[Pb(C₆H₄N₃)(H₂O)₃]⁺", "spin": "singlet", "shape": "seesaw", "donors": {"ring N (like atom 2) of C₆H₄N₃": 1, "H₂O": 3}, "free_energy_above_it_with_no_outer_waters_kJ_per_mol": {"ωB97M-V": -14.1, "PBE0-D3(BJ)": -17.2, "r²SCAN-D4": -10.6, "LC-ωPBE-D3(BJ)": -20.6}}], "B3LYP-D4_harmonic_wavenumbers_cm⁻¹": "39i 31 35 38 60 78 80 95 104 113 120 125 140 150 170 182 192 210 218 225 247 262 273 318 346 364 375 384 390 448 452 488 515 536 565 588 589 642 710 712 773 797 807 882 884 922 984 1006 1021 1047 1128 1143 1240 1255 1281 1324 1346 1430 1475 1526 1562 1564 1579 1582 1586 1616 1670 3182 3192 3202 3206 3260 3539 3580 3685 3719 3801 3812 3815 3817 3818", "B3LYP-D4_atoms_Å": "Pb 0.000 0.000 0.000; C -1.001 -2.834 -3.382; C -1.195 -3.265 -4.713; C -1.551 -4.590 -4.896; C -1.716 -5.485 -3.798; C -1.530 -5.076 -2.488; C -1.166 -3.726 -2.287; N -0.909 -3.016 -1.153; N -0.614 -1.795 -1.551; N -0.651 -1.623 -2.863; H -1.067 -2.581 -5.554; H -1.710 -4.969 -5.909; H -1.997 -6.521 -4.003; H -1.655 -5.760 -1.647; O -2.631 0.000 0.323; O 2.269 -1.437 -0.043; O 1.614 0.084 -2.335; O -0.578 -2.113 1.384; O -1.480 1.009 -2.132; H -2.993 -0.901 0.330; H -2.871 0.361 -0.548; H 2.084 -2.387 -0.115; H 2.497 -1.155 -0.949; H 1.734 0.961 -2.731; H 0.967 -0.378 -2.907; H 0.211 -2.452 1.835; H -0.740 -2.738 0.626; H -1.280 0.270 -2.746; H -1.086 1.796 -2.537", "forms_compared_with_outer_waters": {"about": "Each is from its own search, and as DFT left it. Their free energies are by ωB97M-V and the learned potential's vibrations, and are unsure by about 10 kJ/mol. ", "forms": [{"form": "[Pb(C₆H₄N₃)(H₂O)₄]⁺", "spin": "singlet", "shape": "square pyramidal", "donors": {"ring N (like atom 2) of C₆H₄N₃": 1, "H₂O": 4}, "free_energy_kJ_per_mol": 0}, {"form": "[Pb(C₆H₄N₃)(H₂O)₆]⁺", "spin": "singlet", "shape": "capped octahedral", "donors": {"ring N (like atom 2) of C₆H₄N₃": 1, "H₂O": 6}, "free_energy_kJ_per_mol": 5}]}, "its_clusters_with_outer_waters": [{"its_form_in_this_cluster": {"form": "[Pb(C₆H₄N₃)(H₂O)₄]⁺", "spin": "singlet", "shape": "square pyramidal", "donors": {"ring N (like atom 2) of C₆H₄N₃": 1, "H₂O": 4}}, "hydrogen_bonds_given_to_the_outer_waters": 5, "hydrogen_bonds_taken_from_them": 5, "ωB97M-V_charge_on_them_e": 0.11, "B3LYP-D4_bonds_to_the_centre_Å": {"ring N (like atom 2) of C₆H₄N₃": [2.494], "H₂O": [2.541, 2.576, 2.689, 2.729]}, "ωB97M-V_chemical_potential_less_that_with_no_outer_waters_kJ_per_mol": 0.1}], "the_first_cluster's_B3LYP-D4_atoms_Å": "Pb 0.000 0.000 0.000; C -2.106 -2.412 -3.229; C -2.911 -2.615 -4.372; C -3.305 -3.916 -4.635; C -2.919 -5.004 -3.798; C -2.128 -4.819 -2.677; C -1.720 -3.496 -2.397; N -0.957 -2.976 -1.396; N -0.887 -1.678 -1.619; N -1.557 -1.286 -2.694; H -3.205 -1.781 -5.012; H -3.929 -4.123 -5.508; H -3.260 -6.010 -4.056; H -1.831 -5.652 -2.036; O -2.311 -0.906 1.134; O 2.006 -1.774 0.242; O 1.593 0.480 -1.920; O -0.886 -2.362 2.862; O -1.749 1.211 -1.451; H -1.884 -1.514 1.804; H -2.859 -1.467 0.565; H 1.541 -2.616 0.494; H 2.413 -1.939 -0.622; H 1.817 1.433 -1.757; H 1.101 0.483 -2.777; H -0.260 -1.644 3.133; H -0.393 -2.924 2.223; H -1.958 0.492 -2.090; H -1.247 1.901 -1.971; O 2.991 0.019 2.041; H 2.796 -0.689 1.383; H 3.899 -0.130 2.343; O 0.357 -3.801 0.828; H 0.576 -4.744 0.822; H -0.174 -3.618 -0.007; O -3.514 2.940 -0.344; H -3.002 2.230 -0.807; H -4.438 2.809 -0.607; O -2.933 1.623 2.073; H -3.187 2.147 1.281; H -2.807 0.706 1.735; O 1.869 3.082 -1.226; H 1.844 2.930 -0.246; H 2.672 3.619 -1.412; O -0.421 3.134 -2.753; H 0.398 3.217 -2.208; H -1.008 3.877 -2.476; O 0.712 -0.265 3.643; H 1.564 -0.205 3.157; H 0.260 0.586 3.439; O -0.454 2.176 2.954; H -0.538 2.799 3.691; H -1.381 2.028 2.617; O 4.096 4.609 -1.847; H 4.868 4.066 -2.073; H 4.399 5.165 -1.112; O 0.012 0.631 -4.189; H -0.277 1.524 -3.918; H -0.642 0.019 -3.781; O 1.849 2.512 1.430; H 2.307 1.662 1.612; H 0.997 2.446 1.918; O -2.202 4.984 -1.726; H -2.803 5.409 -2.357; H -2.760 4.338 -1.233"}], "notes_on_the_results": {"doubts": ["[Pb(C₆H₄N₃)(H₂O)₅]⁺: In a cluster with outer waters: It has an imaginary wavenumber of 110i cm⁻¹, which was counted as real, so it may not be a minimum."]}, "run_times": ["a search by a learned potential (OrbMol-v2, with a cheap continuum), with single points and forces by B3LYP-D4 in C-PCM water in PySCF, 2 runs (32 to 33 atoms): 809 to 1,206 s each on 16 vCPUs (AMD EPYC, Intel Xeon).", "relaxation of the likeliest forms by B3LYP-D4 in C-PCM water, in PySCF, 3 runs (30 to 33 atoms): 395 to 1,301 s each on 16 vCPUs (AMD EPYC).", "a search by a learned potential (OrbMol-v2, with a cheap continuum), with single points by B3LYP-D4 in C-PCM water in PySCF (3 atoms): 18 s on 8 vCPUs (AMD EPYC).", "relaxation of the likeliest forms by B3LYP-D4 in C-PCM water, in PySCF (3 atoms): 17 s on 4 vCPUs (AMD EPYC).", "vibrations by B3LYP-D4 in C-PCM water, in PySCF (3 atoms): 5 s on 4 vCPUs (AMD EPYC).", "def2-TZVPD single points in PySCF, in four functionals in SMD water, and in ωB97M-V also in C-PCM and a vacuum, 5 runs (3 to 24 atoms): 11 to 1,236 s each on 4 vCPUs (AMD EPYC, Intel Xeon).", "def2-TZVPD single points in PySCF, in four functionals in SMD water, and in ωB97M-V also in C-PCM and a vacuum, 5 runs (26 to 30 atoms): 700 to 963 s each on 8 vCPUs (AMD EPYC, Intel Xeon).", "vibrations by B3LYP-D4 in C-PCM water, in PySCF, 7 runs (23 to 30 atoms): 558 to 1,731 s each on 16 vCPUs (AMD EPYC, Intel Xeon).", "a search for forms with more bound waters by a learned potential (OrbMol-v2, with a cheap continuum), with single points by B3LYP-D4 in C-PCM water in PySCF, 2 runs (32 to 33 atoms): 115 to 138 s each on 8 vCPUs (Intel Xeon).", "a search of outer waters by a learned potential (OrbMol-v2, with a cheap continuum), 6 runs (62 to 69 atoms): 1,140 to 1,620 s each on 32 vCPUs (AMD EPYC, Intel Xeon).", "relaxation with outer waters by B3LYP-D4 in C-PCM water, in PySCF, 6 runs (62 to 69 atoms): 722 to 1,517 s each on 32 vCPUs (AMD EPYC, Intel Xeon).", "def2-TZVPD single points in PySCF, in three functionals in SMD water, 4 runs (62 to 66 atoms): 1,136 to 1,877 s each on 32 vCPUs (AMD EPYC, Intel Xeon).", "def2-TZVPD single points in PySCF, in three functionals in SMD water, 2 runs (68 to 69 atoms): 990 to 1,208 s each on 60 vCPUs (AMD EPYC, Intel Xeon).", "vibrations with outer waters by B3LYP-D4 in C-PCM water, in PySCF, 8 runs (63 to 65 atoms): 2,796 to 3,539 s each on 32 vCPUs (AMD EPYC, Intel Xeon)."]}